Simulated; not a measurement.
{"formula": "Bi10O12(SeO4)3", "space_group": "C2", "property": "Seebeck coefficient against doping and temperature", "of": {"carriers": "holes"}, "method": {"name": "Boltzmann equation at a constant relaxation time, on r²SCAN's bands with spin–orbit coupling", "program": "The DFT code and BoltzTraP2 26.3.1", "known_error": "In our only tests with gaps over 1 eV in r²SCAN, on three oxides and TiCoSb, whose gaps reach 2.2 eV, it fell short of all 14 measured coefficients, typically by a third. Our checks add no k-points between the lines that a note describes, so a value can occasionally be off by several times what they show, above all where many bands cross near an edge, as in a supercell."}, "notes": ["Each mass is that of one parabolic band with as many holes and the same conductivity or Seebeck coefficient.", "The values without an axis are for grains of all orientations side by side. In so low a symmetry the axes are the conductivity's principal ones, which are found anew at each doping and temperature.", "While one sign of carrier conducts, the coefficient depends on how the relaxation time changes with energy, and not on its length. The second set of values has scattering in proportion to the density of states, which in doped crystals missed measurements by more, nearly always falling short, and sometimes had the wrong sign.", "Doping only moves the Fermi level in the static crystal's bands, which is crude at 10²¹ per cm³. Phonon drag and polarons are left out, and whether the crystal can be so doped or so heated isn't calculated.", "The remaining notes are on the crystal's structure and ground state.", "With spin–orbit coupling a gap in r²SCAN is usually too narrow, so it needn't be nearer the real one than the gap without."], "caution": "Some of these results are doubtful; see the notes after them.", "structure": {"cell": {"a": 23.791, "b": 5.706, "c": 8.502, "beta": 97}, "sites": [["Bi", "4c", 0.0347, 0, 0.3156], ["Bi", "4c", 0.077, 0.4985, 0.5877], ["Bi", "4c", 0.1463, 0.4959, 0.2398], ["Bi", "4c", 0.1933, 0.9236, 0.5443], ["Bi", "4c", 0.2412, 0.4961, 0.8152], ["Se", "2a", 0, 0.4875, 0], ["Se", "4c", 0.1304, 0.9728, 0.9177], ["O", "2b", 0, 0.2064, 0.5], ["O", "2b", 0, 0.7231, 0.5], ["O", "4c", 0.0201, 0.3278, 0.8553], ["O", "4c", 0.0526, 0.6543, 0.079], ["O", "4c", 0.0798, 0.9031, 0.7759], ["O", "4c", 0.1007, 0.274, 0.3942], ["O", "4c", 0.1077, 0.7578, 0.4154], ["O", "4c", 0.1127, 0.0972, 0.0794], ["O", "4c", 0.1686, 0.7366, 0.9735], ["O", "4c", 0.1739, 0.1518, 0.8371], ["O", "4c", 0.1771, 0.5726, 0.6336], ["O", "4c", 0.2207, 0.7593, 0.3395], ["O", "4c", 0.2235, 0.2758, 0.3129]], "relaxed_in": "r²SCAN", "starting_structure": "a guess, made by putting other elements into another crystal's structure, and relaxing or resizing it with learned potentials"}, "values": {"net_doping_per_cm3": [1e+18, 1e+19, 1e+20, 1e+21], "seebeck_coefficient_microvolt_per_K": {"300 K": [718, 520, 321, 117], "600 K": [771, 572, 374, 176], "900 K": [799, 600, 402, 203]}, "seebeck_coefficient_with_scattering_by_density_of_states_microvolt_per_K": {"300 K": [705, 507, 310, 124], "600 K": [780, 581, 383, 190], "900 K": [809, 611, 412, 214]}, "seebeck_coefficient_by_axis_microvolt_per_K": {"best conducting": {"300 K": [720, 521, 322, 116], "600 K": [764, 566, 367, 168], "900 K": [788, 590, 391, 190]}, "second": {"300 K": [706, 508, 309, 106], "600 K": [773, 574, 376, 182], "900 K": [814, 615, 417, 221]}, "third": {"300 K": [726, 528, 331, 148], "600 K": [816, 618, 420, 227], "900 K": [845, 647, 448, 249]}}, "conductivity_over_relaxation_time_1e18_per_ohm_m_s": {"300 K": [0.0047, 0.047, 0.46, 3.7], "600 K": [0.0031, 0.031, 0.31, 2.7], "900 K": [0.0024, 0.024, 0.24, 2.2]}, "conductivity_over_relaxation_time_by_axis_1e18_per_ohm_m_s": {"best conducting": {"300 K": [0.011, 0.11, 1.1, 8.8], "600 K": [0.0071, 0.071, 0.7, 6.1], "900 K": [0.0054, 0.054, 0.53, 4.8]}, "second": {"300 K": [0.0021, 0.021, 0.2, 1.5], "600 K": [0.0013, 0.013, 0.13, 1.1], "900 K": [0.0011, 0.011, 0.1, 0.98]}, "third": {"300 K": [0.0011, 0.011, 0.11, 0.86], "600 K": [0.00093, 0.0093, 0.092, 0.9], "900 K": [0.00091, 0.0091, 0.091, 0.91]}}, "fermi_level_below_the_valence_band_top_eV": {"300 K": [-0.17, -0.11, -0.05, 0.02], "600 K": [-0.39, -0.27, -0.15, -0.01], "900 K": [-0.61, -0.43, -0.25, -0.06]}, "conductivity_mass_in_electron_masses": {"300 K": [6.0, 6.0, 6.1, 7.6], "600 K": [9.1, 9.1, 9.2, 10], "900 K": [12, 12, 12, 13]}, "seebeck_mass_in_electron_masses": {"300 K": [5.7, 5.7, 5.6, 4.4], "600 K": [4.3, 4.3, 4.2, 3.9], "900 K": [3.5, 3.5, 3.5, 3.3]}, "highest_power_factor_over_relaxation_time_1e10_W_per_m_K2_s": {"300 K": 6.9, "600 K": 8.5, "900 K": 9.2}, "doping_at_that_power_factor_per_cm3": {"300 K": 4e+20, "600 K": 9e+20, "900 K": 1e+21}, "seebeck_coefficient_at_that_power_factor_microvolt_per_K": {"300 K": 197, "600 K": 189, "900 K": 203}, "gap_of_these_bands_eV": 2.86}, "ground_state": {"method": "r²SCAN", "program": "dft", "energy_above_hull_meV_per_atom": 0, "magnetic_order": "none"}, "notes_on_the_results": {"notes": ["The holes are so heavy that they may hop rather than move in bands, which the calculation assumes.", "The bands have a gap of 2.86 eV, against a gap of 3.14 eV without spin–orbit coupling.", "Within 0.3 eV of their top, the valence bands have maxima at Γ (one valley), at the zone-boundary point k = (1, 0, −0.5) (one valley, 0.09 eV lower), at the zone-boundary point k = (0.5, 0.5, −0.5) (one valley, 0.17 eV lower), at a point near k = (0.36, 0.03, 0.4) (2 valleys, in one spin–orbit branch, 0.20 eV lower) and further off at other points. Here k is in the reciprocal axes of the conventional cell. Valleys with a barrier of under 15 meV between them count as one. Where the coupling parts the spins, a valley that is named for a point may lie beside it. Where two bands cross, the interpolation can make the crossing look like a valley.", "The sums count the calculated bands' states within 1.2 eV of the band edges, with BoltzTraP2's limit on the Fermi function's argument (fd._FD_XMAX) set to 60. For the second set, our script finds the mean squared velocity at each energy in bins of 0.005 meV, on up to eight randomly shifted k-meshes.", "BoltzTraP2 interpolated the bands from 663 k-points that symmetry leaves distinct, and misses further points near the edges by about 1 meV. The crystal's lattice planes lie up to 11.8 Å apart, so each k-point near a band edge was put on a line of 16 across the zone, at right angles to those planes. As a check, the sums were repeated with lines of half as many, and with a Fourier series that is smoother from one line to the next, each time with other random shifts. That changes the given tables of Seebeck coefficients and conductivities by 4% or less, with a coefficient's size taken as at least 86 μV/K and at most 500.", "The highest power factor is sought among the dopings of 10¹⁷ to 10²¹ per cm³ that give the coefficient the carriers' own sign, and leave the Fermi level within 0.5 eV of the gap. At 900 K it is still rising at one of those limits.", "The remaining notes are on the crystal's structure and ground state.", "The ground state's band edges weren't searched for again with spin–orbit coupling, so its gap with that may be too wide.", "Without spin–orbit coupling, a wide gap in r²SCAN of an oxide of Bi is typically within about 10% of the measured edge of absorption."]}, "run_times": {"this_property": ["r²SCAN+SOC single point with band energies, 4 runs (37 atoms, 25 k-points): from 89 s (bands at 13 k-points) to 6.4 min (bands at 61 k-points) on 16 vCPUs (Intel Xeon), summing to 17 min.", "r²SCAN+SOC single point with band energies, 5 runs (37 atoms, 25 k-points): from 4.6 min to 12 min (both of those: bands at 108 k-points) on 16 vCPUs (Intel Xeon), summing to 34 min.", "BoltzTraP2, band interpolation and Boltzmann transport, 3 runs (37 atoms, 48 bands): from 30 s (337 irreducible k-points) to 80 s (663 irreducible k-points) on 4 vCPUs (Intel Xeon), summing to 2.4 min.", "BoltzTraP2, band interpolation and search for valleys (37 atoms, 48 bands, 128 irreducible k-points): 3 s on 4 vCPUs (Intel Xeon).", "Together these used 14 vCPU-hours."]}}